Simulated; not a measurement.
{"title": "The binding of Mn–Ti pairs in Al", "host": {"structure": "face-centred cubic", "space_group": "Fm-3m (225)", "sites_in_the_supercell": 108, "its_shortest_side_Å": 12.0}, "method": "Plane-wave PAW DFT in VASP 6.6.1, at 0 K and with no zero-point energy, in one periodic supercell of the ideal crystal. The learned potential PET-MAD proposed starts, and r²SCAN relaxed them. PBEsol and RPBE are single points on those structures, scaled to each one's own volume, and might themselves prefer others. r²SCAN is corrected to a denser k-mesh, on which the other two ran self-consistently. All three share r²SCAN's correction for elastic images. Relaxations were at a fixed lattice, at 420 eV on a 2×2×2 shifted mesh. The pairs' began shaken, and any symmetry that they nearly ended with was then made exact. The guests' values are from final single points at 500 eV, on a 4×4×4 shifted mesh in r²SCAN, with Gaussian smearing of 0.2 eV extrapolated to none. The denser mesh is 6×6×6 shifted, with r²SCAN's density held, so VASP warns of its stress and forces, which aren't used. The potential relaxed 15 placings of the pair, and r²SCAN 3 of those: the nearest few, and the potential's lowest. So a lower form, or a bound one further apart, can have been missed. Alone, Mn was relaxed with spin, while Ti was first relaxed without spin, and then given a starting moment in the final point. The pairs were relaxed with spin, from one set of starting moments. A run with spin began with a few cycles of PBEsol+U, which aren't meant to converge, so that its moments started full. No value has a U.", "definitions": "A binding energy is the total energy of the two lone guests' cells, less that of the pair's cell and the perfect one, so it's positive where they attract. It's corrected for each cell's elastic energy with its periodic images, by point dipoles in an anisotropic continuum, from r²SCAN's stresses and stiffness in all three methods. Each guest is on the site that r²SCAN found lowest for it alone, of those listed as tried, and may shift in a pair. Only the lowest place of each sort is given, and another, such as a second kind of void, can lie within 0.03 eV. The host lacks only the atoms that the guests replace. No further vacancy, antisite or third guest takes part, and nothing precipitates, though any of those may lie far lower. Spins are collinear, with no spin–orbit coupling. A relaxation volume is that by which the free crystal would swell, and a moment is that in the atom's own sphere. A guest's neighbours are the host's atoms up to 0.35 Å beyond its nearest. A lone guest's offset of under 0.1 Å from its site may only be left from a shaken start.", "lab_check": "Pairs of two substitutional guests narrowly missed one of our marks against measurements. For five first-neighbour pairs of In in Cu and Ag, measured by perturbed angular correlation (tabulated by Baumvol et al., Phys. Rev. B 22, 5115), r²SCAN's mean error is 0.032 eV, or 29% of their mean binding, where the mark was 30%. But its mean error in their differences is 78% of the mean difference, where the mark was 70%. The sign is right in those five, and in five of six others of In in Ag (measured by Sternik and Królas). The sixth, In–Mn, attracts in the lab, while r²SCAN finds next to no binding. No other host, and no non-metal guest, was checked.", "known_errors": "The cell's size is probably the largest error. Going from 108 to 256 atoms moved r²SCAN's binding energy of the closest pair by 0.004 eV (2%) for Al–Al in Cu and 0.005 (10%) for Cu–Cu in Al, but by 0.08 (48%) for Ti–O in Al, whose greatest fell by 0.06 (60%). So one of under about 0.1 eV may be the cell's, even where the methods agree. Relaxing at the coarser settings can leave 0.02 eV, which is 20% of a weak binding of 0.1 eV. In five cases, denser meshes moved r²SCAN's by up to 0.024 eV (at most 14% of a case's largest), and the other two methods', with the shared correction, by up to 0.04 (at most 42%). In two, a higher cutoff with harder datasets moved them by up to 0.008 eV (5%). Those tests moved a lone guest's relaxation volume by up to 1.3 Å³ (20%). A harder search with the same potential, from another seed, found no lower pair in 6 of 6 cases. All these tests were in Al or Cu, but for one of the self-consistent mesh in Mo. Halving the smearing moves a binding energy by 0.005 eV on average (5% of a weak one), and by up to 0.025. No second code has repeated these values.", "host's_volume_per_atom_Å³": {"r²SCAN": 15.85, "PBEsol": 16.19, "RPBE": 16.76}, "lone_guests_in_r²SCAN": {"Mn": {"site": "in place of Al", "neighbours_Å": "12 Al at 2.78", "off_its_site_Å": 0.0, "Bader_charge": -0.35, "moment_μB": 3.26, "relaxation_volume_Å³": -4.8, "principal_elastic_dipoles_eV": [-2.8, -2.8, -2.8]}, "Ti": {"site": "in place of Al", "neighbours_Å": "12 Al at 2.80", "off_its_site_Å": 0.0, "Bader_charge": 0.92, "moment_μB": 0.0, "relaxation_volume_Å³": 0.8, "principal_elastic_dipoles_eV": [0.5, 0.5, 0.5]}}, "pairs": [{"distance_Å": 2.89, "binding_energy_eV": {"r²SCAN": -0.098, "PBEsol": -0.088, "RPBE": -0.088}, "of_which_the_corrections_eV": {"for_images": -0.001, "r²SCAN's_to_the_densest_mesh": 0.016}, "r²SCAN": {"their_sites'_distance_Å": 2.82, "shared_neighbours": 4, "host's_largest_move_Å": 0.06, "Mn": {"neighbours_Å": "1 Al at 2.74, 4 Al at 2.76, 2 Al at 2.77, 4 Al at 2.79", "off_its_site_Å": 0.05, "Bader_charge": -0.39, "moment_μB": 3.26}, "Ti": {"neighbours_Å": "4 Al at 2.78, 5 Al at 2.79, 2 Al at 2.80", "off_its_site_Å": 0.02, "Bader_charge": 0.92, "moment_μB": -0.36}}}, {"distance_Å": 3.92, "binding_energy_eV": {"r²SCAN": 0.039, "PBEsol": 0.019, "RPBE": 0.027}, "of_which_the_corrections_eV": {"for_images": 0.011, "r²SCAN's_to_the_densest_mesh": 0.05}, "r²SCAN": {"their_sites'_distance_Å": 3.99, "shared_neighbours": 4, "host's_largest_move_Å": 0.05, "Mn": {"neighbours_Å": "4 Al at 2.77, 4 Al at 2.78, 4 Al at 2.80", "off_its_site_Å": 0.04, "Bader_charge": -0.32, "moment_μB": 3.31}, "Ti": {"neighbours_Å": "8 Al at 2.80, 4 Al at 2.81", "off_its_site_Å": 0.03, "Bader_charge": 0.91, "moment_μB": -0.06}}}, {"distance_Å": 4.91, "binding_energy_eV": {"r²SCAN": 0.032, "PBEsol": 0.064, "RPBE": 0.049}, "of_which_the_corrections_eV": {"for_images": -0.001, "r²SCAN's_to_the_densest_mesh": 0.046}, "r²SCAN": {"their_sites'_distance_Å": 4.88, "shared_neighbours": 2, "host's_largest_move_Å": 0.05, "Mn": {"neighbours_Å": "2 Al at 2.76, 5 Al at 2.77, 3 Al at 2.78, 2 Al at 2.80", "off_its_site_Å": 0.02, "Bader_charge": -0.38, "moment_μB": 3.24}, "Ti": {"neighbours_Å": "10 Al at 2.80, 2 Al at 2.82", "off_its_site_Å": 0.01, "Bader_charge": 0.91, "moment_μB": -0.2}}}], "greatest_binding_energy_of_these_eV": {"r²SCAN": 0.039, "PBEsol": 0.064, "RPBE": 0.049}, "the_methods'_agreement": {"the_closest_form": "repels in r²SCAN, PBEsol and RPBE", "each_method's_lowest_form": "attracts in r²SCAN, PBEsol and RPBE", "methods_that_prefer_another_form_than_r²SCAN's_by_over_0.02_eV": ["PBEsol", "RPBE"]}, "pairing_constant": {"about": "The number of pairs over the product of the lone guests' numbers, all three counted per host atom, in a dilute solution at equilibrium. It's summed over the listed forms that bind, each by its number of orientations, and has no vibrational or magnetic entropy, so it's good only to an order of magnitude at best. It's less sure where a lone guest rattles on its site, as F does in Cu, whose 24 orientations could as well count as one. The guests may not move fast enough to reach it.", "log10_at_100_°C": {"r²SCAN": 1.9, "PBEsol": 2.3, "RPBE": 2.1}, "log10_at_400_°C": {"r²SCAN": 1.7, "PBEsol": 1.9, "RPBE": 1.8}}, "atoms_near_r²SCAN's_lowest_pair_Å": "Mn 0.00 0.00 0.00; Ti 0.00 -3.92 0.00; Al 1.98 -1.94 0.00; Al -1.98 -1.94 0.00; Al 0.00 -1.94 1.98; Al 0.00 -1.94 -1.98; Al 1.96 0.04 1.96; Al -1.96 0.04 1.96; Al 1.96 0.04 -1.96; Al -1.96 0.04 -1.96; Al 1.96 1.99 0.00; Al -1.96 1.99 0.00; Al 0.00 1.99 1.96; Al 0.00 1.99 -1.96; Al 1.98 -3.94 1.98; Al -1.98 -3.94 1.98; Al 1.98 -3.94 -1.98; Al -1.98 -3.94 -1.98; Al 1.98 -5.92 0.00; Al -1.98 -5.92 0.00; Al 0.00 -5.92 1.98; Al 0.00 -5.92 -1.98", "doubts": ["Some of these results are doubtful; see the notes after them."], "notes_on_the_results": {"doubts": ["At 3.92 and 4.91 Å, the correction to the densest mesh is over half the size of r²SCAN's binding energy, and a denser one could change it again. The methods share that mesh, so their agreement doesn't test it."]}, "run_times": ["a reference's energy against its size, by r²SCAN in VASP (1 atoms): 53 s on 32 vCPUs (AMD EPYC).", "a reference's energy against its size, by PBEsol in VASP (1 atoms): 31 s on 32 vCPUs (AMD EPYC).", "a reference's energy against its size, by RPBE in VASP (1 atoms): 35 s on 32 vCPUs (AMD EPYC).", "a relaxation by r²SCAN at the quick settings, in VASP, 6 runs (108 atoms): 159 to 2,922 s each on 32 vCPUs (AMD EPYC).", "the strained host, for its stiffness, by r²SCAN in VASP, 6 runs (1 atoms): 191 to 357 s each on 32 vCPUs (AMD EPYC).", "tests of the perfect cell for a distortion and a moment, by r²SCAN in VASP (108 atoms): 1,274 s on 32 vCPUs (AMD EPYC).", "a single point by r²SCAN at the final settings, and on a denser mesh with its density held, in VASP, 6 runs (108 atoms): 984 to 14,273 s each on 32 vCPUs (AMD EPYC, Intel Xeon).", "a search with the learned potential PET-MAD, 3 runs: 35 to 106 s each on 8 vCPUs (AMD EPYC, Intel Xeon).", "a single point by PBEsol at the final settings, in VASP, 6 runs (108 atoms): 220 to 9,693 s each on 32 vCPUs (AMD EPYC, Intel Xeon).", "a single point by RPBE at the final settings, in VASP, 6 runs (108 atoms): 363 to 11,255 s each on 32 vCPUs (AMD EPYC, Intel Xeon)."]}